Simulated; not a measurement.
{"formula": "CdGa2Cl4", "space_group": "Pbam", "property": "Bader charges", "method": {"name": "r²SCAN+rVV10, with Bader's analysis of the density", "program": "our DFT code", "known_error": "In our tests on over 100 crystals, our DFT code's and VASP's mean charges of an element differed by 0.01 e in the median, and by about 0.3 e at most, in perchlorates, where our DFT code's match a calculation with all the electrons."}, "notes": ["A Bader charge is not an oxidation state: in a salt it's usually smaller, and in an alloy it also counts how the atoms share the space.", "Our own script averages the atoms' charges, and gives any maximum of the density on a bond between two like atoms of a non-metal or metalloid to those atoms.", "The remaining notes are on the crystal's structure and ground state.", "The gap of a halide in r²SCAN+rVV10 is typically 25 to 35% too narrow, by our tests."], "structure": {"cell": {"a": 8.288, "b": 11.5, "c": 3.913}, "sites": [["Cd", "2a", 0, 0, 0], ["Ga", "4h", 0.1118, 0.3127, 0.5], ["Cl", "4g", 0.1444, 0.8004, 0], ["Cl", "4h", 0.1876, 0.0778, 0.5]], "relaxed_in": "r²SCAN+rVV10", "starting_structure": "a calculated one from the Alexandria database"}, "values": {"mean_charges_e": {"Cd": 1.22, "Ga": 0.74, "Cl": -0.67}, "mean_basin_volumes_Å3": {"Cd": 15.8, "Ga": 25.7, "Cl": 28.4}}, "ground_state": {"method": "r²SCAN+rVV10", "program": "our DFT code", "energy_above_hull_meV_per_atom": 109, "magnetic_order": "none"}, "notes_on_the_results": {"notes": ["The basins leave out 3% of the cell, where the density is under 0.001 electrons per bohr³."]}, "run_times": {"this_property": ["Our DFT code, r²SCAN+rVV10 single point with Bader charges (14 atoms, 120 k-points): 58 s on 4 vCPUs (Intel Xeon)."]}}